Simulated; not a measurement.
{"formula": "C16H26Co2O4P2", "space_group": "P-1", "property": "band gap under pressure", "method": {"name": "r²SCAN+rVV10, from cells of slightly less and more volume with the shape and atoms relaxed, at 0 K", "program": "dft", "known_error": "In our tests of r²SCAN on nine mostly stiff crystals without moments, the gap's dE/d ln V was on average 1.0 eV from the measured one and its dE/dP 7 meV per GPa, though a soft crystal's error per GPa can be many times that."}, "notes": ["Its molecules, chains or layers are only weakly bound to one another, so the modulus, and any slope per GPa, is rough.", "The remaining notes are on the crystal's structure and ground state.", "In a crystal of molecules, the gap in r²SCAN+rVV10 was typically 35 to 45% narrower than by G₀W₀ in our tests."], "caution": "Some of these results are doubtful; see the notes after them.", "structure": {"cell": {"a": 6.708, "b": 8.486, "c": 8.972, "alpha": 87.51, "beta": 75.56, "gamma": 84.92}, "sites": [["Co", "2i", 0.2123, 0.1389, 0.1812], ["H", "2i", 0.0145, 0.4904, 0.3574], ["H", "2i", 0.1523, 0.8445, 0.1512], ["H", "2i", 0.1777, 0.5569, 0.1854], ["H", "2i", 0.1739, 0.9382, 0.9619], ["H", "2i", 0.189, 0.2536, 0.5552], ["H", "2i", 0.2316, 0.5948, 0.3647], ["H", "2i", 0.2974, 0.7198, 0.8031], ["H", "2i", 0.3774, 0.9003, 0.3084], ["H", "2i", 0.3763, 0.5209, 0.7487], ["H", "2i", 0.3987, 0.375, 0.5326], ["H", "2i", 0.4054, 0.5889, 0.9254], ["H", "2i", 0.4067, 0.9769, 0.7624], ["H", "2i", 0.4454, 0.1708, 0.4883], ["C", "2i", 0.0073, 0.8882, 0.6712], ["C", "2i", 0.1641, 0.2585, 0.0304], ["C", "2i", 0.1747, 0.5091, 0.3007], ["C", "2i", 0.223, 0.9325, 0.0683], ["C", "2i", 0.3419, 0.2765, 0.4848], ["C", "2i", 0.4132, 0.6219, 0.8054], ["C", "2i", 0.4246, 0.9735, 0.0696], ["C", "2i", 0.4527, 0.9816, 0.2202], ["P", "2i", 0.3295, 0.3206, 0.287], ["O", "2i", 0.1264, 0.3339, 0.9289], ["O", "2i", 0.1633, 0.8956, 0.5803]], "relaxed_in": "r²SCAN+rVV10", "starting_structure": "a measured one from the Crystallography Open Database"}, "values": {"gap_slope_with_pressure_meV_per_GPa": -1.9, "gap_slope_with_log_volume_eV": 0.02, "least_direct_gap_slope_with_log_volume_eV": 0.02, "hydrostatic_bulk_modulus_GPa": 9.9}, "ground_state": {"method": "r²SCAN+rVV10", "program": "dft", "energy_above_hull_meV_per_atom": 198, "band_gap_eV": 2.98, "magnetic_order": "none"}, "notes_on_the_results": {"notes": ["With 2% less and more volume (steps of 0.02 in ln V), and the shape and atoms relaxed, the pressure changes by +0.22 and −0.18 GPa, which is a bulk modulus of 9.9 GPa. Each 1% of volume changes a by 0.19%, b by 0.58% and c by 0.25%, and the angles too.", "The r²SCAN+rVV10 gap changes by −1 meV when squeezed and by 0 meV when stretched, so dE/d ln V is 0.02 eV and dE/dP is −1.9 meV per GPa.", "The gap stays direct, so the least direct gap has nearly the same slope.", "A slope of under 1 eV in the volume is within the method's error, so even its sign is unsure.", "The remaining notes are on the crystal's structure and ground state.", "Its volume ends 5% smaller than in the measured structure from which it began. The calculation leaves out thermal and zero-point expansion."]}, "run_times": {"this_property": ["r²SCAN+rVV10 relaxation in a fixed cell, 11 runs (50 atoms, 90 k-points): from 35 s (5 steps) to 3.2 min (8 steps) on 16 vCPUs (Intel Xeon), summing to 15 min.", "r²SCAN+rVV10 single point with band energies, 3 runs (50 atoms, 24 k-points, bands at 38 k-points): 14 to 35 s each on 16 vCPUs (Intel Xeon), summing to 73 s.", "Together these used 4.4 vCPU-hours."]}}